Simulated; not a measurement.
{"material": "amorphous Al₈₀P₂₀ oxide", "family": "silicate glasses and oxynitrides", "design": {"base": "Al", "second": "P", "second_percent": 20, "third": null, "third_percent": 0, "fourth": null, "fourth_percent": 0, "nitrogen": 0}, "nominal_atomic_percent": {"Al": 29.63, "O": 62.96, "P": 7.41}, "method": "One cell of this glass, which learned potentials quenched from the melt and DFT then relaxed. One cell's values scatter about the glass's. Springs kept the hot anions from pairing. So fast a quench leaves more disorder than a real glass has, and the composition may really crystallise or unmix. VASP then calculated the cells in r²SCAN+rVV10 at one k-point, without spin. A cell counts as relaxed if no force is over 0.15 eV/Å. A learned potential proposes how the ions follow a strain or a field, and directions in which it slides are pinned. That can leave one cell's modulus a fifth too high. The moduli are Voigt's averages, an upper bound. Neighbours are counted within 1.32 times the cation's usual distance to its three nearest anions, and their means are over the cations. The mean bond length averages each kind of bond's median. The formation energy is from the elements' crystals and molecules, whose runs had their own cutoff and k-meshes, with no correction. The electrons' responses are plain r²SCAN's. The spectrum is of independent electrons on a finer mesh, with the empty bands raised by HSE06's shift. Tauc's line is fitted where α is 30,000 to 200,000 per cm, and no gap is given where it ends well below the cells' lowest transitions. The index is at 633 nm, from ε∞ in a finite field, with that spectrum's dispersion.", "check_against_measurements": {"summary": "Against measurements on dense films and bulk glasses of oxides and oxynitrides, this method's mean error, and its root-mean-square error in a change, were: density 1% low and 5% (45 cases); Young's modulus 18% low and 21% (29 cases); index 1% high and 3% (34 cases); dielectric constant κ 3% low and 37% (76 cases); Tauc gap 13% low and 23% (31 cases, and 1 with no value). Over amorphous materials of all sorts, they were 1% high and 2% for 50 bond lengths, and 1% high and 13% for 53 coordination numbers. No formation energy or thermal conductivity was compared.", "properties": {"density": {"bar": "met", "least_change_taken_as_resolved": "12%"}, "Young's modulus": {"bar": "missed, with an error in a change of 21% (23% among films), against a bar of 11% and 64% for predicting no change", "least_change_taken_as_resolved": "26%"}, "refractive index": {"bar": "missed, with an error in a change of 4.1% among films, against a bar of 3.5% and 19% for predicting no change", "least_change_taken_as_resolved": "7%"}, "dielectric constant κ": {"bar": "missed, with an error in a change of 37% (45% among films), against a bar of 15% and 90% for predicting no change", "least_change_taken_as_resolved": "45%"}, "Tauc gap": {"bar": "missed, with an error in a change of 23%, against a bar of 9% and 39% for predicting no change", "least_change_taken_as_resolved": "26%"}, "mean bond length": {"bar": "missed, with an error in a change of 2.7% among films, against a bar of 2% and 22% for predicting no change", "least_change_taken_as_resolved": "4%"}, "mean coordination number": {"bar": "missed, with an error in a change of 13% (15% among films), against a bar of 10% and 69% for predicting no change", "least_change_taken_as_resolved": "17%"}}}, "atoms_in_the_cell": {"Al": 30, "O": 65, "P": 8}, "density_g_per_cm3": 2.808, "youngs_modulus_gpa": 94.249, "mean_coordination": 4.342, "mean_bond_length_angstrom": 1.744, "formation_energy_ev_per_atom": -3.008, "bulk_modulus_gpa": 74.521, "shear_modulus_gpa": 36.553, "failures": [], "structure_from_the_learned_potential": {"cubic_cell_side_angstrom": 10.738, "positions_angstrom": {"Al": [[5.093, 9.952, 1.792], [1.309, 2.938, 9.272], [9.467, 9.17, 8.922], [10.122, 2.342, 0.234], [4.797, 4.429, 1.835], [0.24, 3.223, 4.25], [7.569, 8.352, 0.327], [8.237, 1.889, 5.325], [2.082, 0.158, 0.49], [8.768, 1.587, 2.437], [9.982, 9.933, 1.468], [4.745, 10.269, 6.863], [0.385, 5.462, 10.474], [7.675, 9.73, 3.861], [4.691, 8.78, 4.225], [0.652, 1.497, 6.342], [8.995, 1.612, 8.282], [3.856, 4.384, 8.127], [2.011, 8.873, 2.593], [8.091, 6.959, 3.32], [6.1, 1.995, 7.981], [3.019, 8.709, 9.002], [1.952, 9.602, 5.565], [5.035, 10.463, 9.977], [2.468, 1.037, 3.635], [1.814, 3.142, 1.647], [4.358, 2.733, 10.495], [7.348, 3.385, 10.564], [6.687, 4.434, 6.915], [1.066, 0.382, 8.609]], "O": [[4.54, 5.417, 3.346], [8.554, 10.558, 2.584], [7.548, 2.448, 9.08], [10.01, 8.434, 2.45], [8.088, 10.699, 5.43], [6.244, 9.417, 6.448], [6.98, 5.696, 3.864], [1.28, 10.607, 6.782], [4.995, 1.186, 6.895], [1.041, 3.909, 2.949], [1.904, 9.899, 9.508], [6.94, 1.533, 3.899], [3.135, 3.315, 9.331], [2.081, 1.386, 1.98], [3.782, 8.915, 2.669], [9.641, 1.714, 6.55], [7.782, 5.529, 7.822], [5.162, 7.257, 4.817], [0.006, 8.098, 8.259], [8.529, 9.02, 7.394], [5.619, 0.983, 1.879], [0.669, 3.704, 0.294], [9.094, 9.303, 10.699], [5.503, 3.24, 2.994], [1.306, 1.83, 4.74], [9.76, 6.195, 3.384], [0.592, 6.158, 6.752], [2.366, 7.733, 7.681], [1.351, 1.403, 10.222], [10.6, 6.432, 1.068], [5.546, 5.048, 5.732], [3.455, 3.391, 1.198], [8.499, 2.743, 1.037], [5.19, 1.415, 9.599], [3.82, 10.511, 0.53], [9.366, 2.422, 3.955], [7.475, 0.457, 7.781], [1.117, 9.669, 1.307], [9.797, 5.831, 9.347], [2.078, 5.896, 10.438], [0.936, 4.485, 8.427], [1.374, 7.262, 2.915], [6.138, 9.491, 0.292], [10.033, 0.105, 8.725], [4.376, 5.864, 0.813], [0.859, 8.264, 5.785], [7.312, 2.876, 6.432], [10.196, 1.038, 1.388], [7.521, 7.465, 1.755], [3.564, 7.847, 10.391], [0.421, 3.919, 5.932], [7.671, 5.083, 10.307], [5.735, 3.602, 0.418], [3.728, 9.484, 5.616], [4.443, 9.629, 8.506], [1.427, 1.978, 7.802], [5.966, 9.658, 3.398], [8.076, 8.217, 4.471], [4.121, 5.881, 9.015], [1.828, 10.111, 3.908], [2.716, 4.669, 6.751], [5.456, 3.732, 7.992], [10.061, 2.631, 9.276], [4.245, 1.253, 3.923], [7.869, 7.432, 9.504]], "P": [[1.206, 4.734, 6.956], [0.925, 7.631, 7.16], [7.599, 10.017, 6.767], [5.552, 5.83, 4.406], [8.276, 5.951, 9.224], [5.547, 1.76, 3.204], [3.551, 6.312, 10.383], [10.645, 7.035, 2.466]]}}, "structure_relaxed_by_dft": {"cubic_cell_side_angstrom": 10.744, "positions_angstrom": {"Al": [[5.098, 9.955, 1.795], [1.311, 2.938, 9.277], [9.478, 9.187, 8.925], [10.122, 2.349, 0.231], [4.794, 4.426, 1.833], [0.237, 3.223, 4.261], [7.565, 8.36, 0.323], [8.24, 1.884, 5.327], [2.087, 0.164, 0.492], [8.779, 1.587, 2.435], [9.988, 9.941, 1.465], [4.743, 10.264, 6.871], [0.389, 5.458, 10.463], [7.686, 9.726, 3.863], [4.699, 8.788, 4.226], [0.651, 1.485, 6.346], [8.997, 1.62, 8.286], [3.862, 4.391, 8.129], [2.013, 8.88, 2.594], [8.095, 6.964, 3.318], [6.099, 1.995, 7.984], [3.017, 8.717, 9.012], [1.955, 9.607, 5.567], [5.038, 10.477, 9.984], [2.474, 1.045, 3.643], [1.815, 3.142, 1.647], [4.355, 2.741, 10.493], [7.347, 3.378, 10.575], [6.695, 4.436, 6.92], [1.068, 0.386, 8.621]], "O": [[4.54, 5.395, 3.358], [8.572, 10.564, 2.597], [7.545, 2.438, 9.092], [10.017, 8.43, 2.423], [8.09, 10.698, 5.434], [6.247, 9.424, 6.461], [6.977, 5.703, 3.843], [1.286, 10.606, 6.792], [4.999, 1.176, 6.902], [1.042, 3.898, 2.954], [1.898, 9.903, 9.52], [6.937, 1.53, 3.914], [3.133, 3.316, 9.327], [2.084, 1.388, 1.986], [3.785, 8.926, 2.673], [9.647, 1.711, 6.55], [7.784, 5.524, 7.84], [5.163, 7.256, 4.796], [10.741, 8.116, 8.245], [8.524, 9.034, 7.411], [5.625, 0.971, 1.889], [0.675, 3.704, 0.289], [9.093, 9.312, 10.698], [5.525, 3.233, 2.972], [1.305, 1.83, 4.749], [9.761, 6.199, 3.371], [0.596, 6.167, 6.773], [2.359, 7.739, 7.697], [1.352, 1.406, 10.227], [10.619, 6.412, 1.068], [5.564, 5.061, 5.733], [3.453, 3.391, 1.19], [8.496, 2.739, 1.043], [5.185, 1.423, 9.602], [3.822, 10.515, 0.528], [9.373, 2.415, 3.958], [7.48, 0.465, 7.778], [1.117, 9.683, 1.312], [9.806, 5.859, 9.347], [2.078, 5.9, 10.432], [0.92, 4.482, 8.437], [1.37, 7.267, 2.911], [6.143, 9.503, 0.286], [10.038, 0.115, 8.728], [4.358, 5.863, 0.823], [0.869, 8.263, 5.785], [7.319, 2.879, 6.434], [10.199, 1.035, 1.375], [7.518, 7.488, 1.762], [3.562, 7.848, 10.399], [0.423, 3.938, 5.933], [7.711, 5.065, 10.318], [5.732, 3.611, 0.407], [3.733, 9.481, 5.619], [4.438, 9.641, 8.518], [1.416, 1.979, 7.806], [5.977, 9.663, 3.404], [8.095, 8.216, 4.48], [4.129, 5.877, 9.033], [1.834, 10.119, 3.909], [2.707, 4.685, 6.773], [5.462, 3.732, 7.992], [10.062, 2.638, 9.281], [4.248, 1.27, 3.924], [7.857, 7.42, 9.522]], "P": [[1.198, 4.741, 6.969], [0.925, 7.64, 7.164], [7.601, 10.026, 6.772], [5.556, 5.83, 4.401], [8.284, 5.949, 9.235], [5.558, 1.76, 3.204], [3.548, 6.315, 10.391], [10.651, 7.034, 2.453]]}}, "run_times": ["melt and quench on the learned potential PET-MAD-S 1.6 (with VASP's single points, to correct its pressure), 6 runs (97 to 103 atoms): 2,834 to 7,873 s each on 4 vCPUs (AMD EPYC, Intel Xeon).", "r²SCAN+rVV10 relaxation in VASP, 6 runs (97 to 103 atoms): 193 to 383 s each on 16 vCPUs (AMD EPYC, Intel Xeon).", "r²SCAN response to a field in VASP, 4 runs (97 to 103 atoms): 511 to 1,259 s each on 16 vCPUs (AMD EPYC, Intel Xeon).", "r²SCAN+rVV10 force constants in VASP, 4 runs (97 to 103 atoms): 395 to 609 s each on 16 vCPUs (AMD EPYC, Intel Xeon).", "r²SCAN+rVV10 elastic constants in VASP, 6 runs (97 to 103 atoms): 557 to 1,097 s each on 16 vCPUs (AMD EPYC, Intel Xeon).", "HSE06 levels in VASP, 4 runs (97 to 103 atoms): 78 to 108 s each on 16 vCPUs (AMD EPYC).", "r²SCAN optical spectrum in VASP, 4 runs (97 to 103 atoms): 278 to 554 s each on 16 vCPUs (AMD EPYC, Intel Xeon)."]}